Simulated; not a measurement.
{"formula": "SrIn2Bi2", "space_group": "Cmcm", "property": "orbital make-up of the electronic states", "method": {"name": "r²SCAN+rVV10, with Löwdin's projections of the states", "program": "our DFT code", "known_error": "In our tests on 61 crystals, our DFT code and VASP agreed within 0.05 eV on a centre and 1 point on a share nine times in ten, but another choice of orbitals often changes a share by 10 to 60% of itself, and typically moves a centre by 0.1 eV, or by 0.3 for an early metal's d and 0.7 for a metal's p."}, "notes": ["Our DFT code projects the states on free atoms' orbitals, made orthogonal by Löwdin's method, and our own script averages over energy, so counts and shares are approximate.", "A shell's centre is the mean energy of the middle 80% of its filled states, over all its element's atoms, and its marks are the means around their 10% and 90% points. Its count includes its share of the bonds, so a formally empty shell has one too.", "Energies are from the Fermi level, and states are counted down to −17 eV. A shell may have gaps between its marks, so its centre is a mean and needn't be a level. Weight in a distant band can pull a mark far out, and the centre too.", "Densities of states are of both spins, and are converged to about 5%, except beside narrow peaks and in dips. Those at the Fermi level are averaged over about 0.1 eV, so beside a steep edge they take in its tail.", "The rest of the states lies in shells that aren't named, such as most elements' outer s, or in no orbital, as between the atoms. Most metals' empty p shells aren't projected on, so their neighbours' counts and shares take in part of that weight.", "The empty d shell of Sr is projected on for the shares, and not for the counts.", "The d shell of Sr is wide enough to take in part of the neighbours' states, so its weight at the Fermi level can be too high.", "These states are calculated without spin–orbit coupling, which would split Bi 6p and In 5p."], "caution": "The crystal's structure or ground state is in some doubt; see the notes after the results.", "values": {"filled_shells": {"In 5s": {"electrons_per_atom": 1.3, "centre_eV": -4.54, "lower_mark_eV": -8.2, "upper_mark_eV": -0.6}, "In 5p": {"electrons_per_atom": 1.7, "centre_eV": null, "lower_mark_eV": null, "upper_mark_eV": -0.8}, "Bi 6s": {"electrons_per_atom": 1.8, "centre_eV": -10.65, "lower_mark_eV": -11.7, "upper_mark_eV": -6.8}, "Bi 6p": {"electrons_per_atom": 3.7, "centre_eV": -2.07, "lower_mark_eV": -4.7, "upper_mark_eV": -0.5}}, "states_at_the_fermi_level_per_eV_per_atom": 0.44, "mean_states_per_eV_per_atom_in_ranges_from_the_fermi_level": {"−1.5 to 0 eV": 0.59, "−0.3 to 0 eV": 0.51, "0 to 0.3 eV": 0.44, "0 to 1.5 eV": 0.37}, "shares_at_the_fermi_level_percent": {"Bi 6p": 46, "In 5p": 20, "In 5s": 15, "Sr 4d": 15, "Bi 6s": 2, "the rest": 3}, "states_at_the_fermi_level_per_eV_per_atom_of_its_element": {"Sr 4d": 0.32, "In 5s": 0.16, "In 5p": 0.22, "Bi 6s": 0.024, "Bi 6p": 0.5}}, "structure": {"cell": {"a": 4.655, "b": 28.782, "c": 4.616}, "sites": [["Sr", "4c", 0, 0.1564, 0.25], ["In", "4c", 0, 0.5442, 0.25], ["In", "4c", 0, 0.9595, 0.25], ["Bi", "4c", 0, 0.3785, 0.25], ["Bi", "4c", 0, 0.7488, 0.25]], "relaxed_in": "r²SCAN+rVV10", "starting_structure": "a calculated one from the Alexandria database"}, "ground_state": {"method": "r²SCAN+rVV10", "program": "our DFT code", "energy_above_hull_meV_per_atom": 89, "magnetic_order": "none"}, "notes_on_the_results": {"notes": ["Part of In 5p lies far down, among the s bands, which pull its lower mark down to −9.1 eV, and can pull its centre too, which comes out at −3.62 eV, so neither is given as a value.", "Within 1.5 eV of the Fermi level the density of states, per eV and atom and averaged over about 0.1 eV, is highest (0.65) at −1.35 eV. Within 1.5 eV of the Fermi level it is lowest (0.24) at +1.05 eV.", "The remaining notes are on the crystal's structure and ground state.", "The crystal lies 89 meV per atom above another structure of this formula, one built by analogy with a form of SrIn₂As₂, in space group P6_3/mmc."]}, "run_times": {"this_property": ["Our DFT code, r²SCAN+rVV10 single point with density of states, 2 runs (10 atoms, 8×8×8 k-mesh, 14×14×14 k-mesh for the density of states): 61 to 69 s each on 16 vCPUs (AMD EPYC).", "Of these, the runs added for the analysis of the shells (methods run: r²SCAN+rVV10) used 16 vCPU-minutes.", "Of these, the runs added for the analysis of the Fermi level (methods run: r²SCAN+rVV10) used 18 vCPU-minutes.", "A calculation may also rest on runs that weren't added for it."]}}